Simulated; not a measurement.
{"formula": "RbAgCaCl4", "space_group": "P2_1/m", "property": "relaxed structure and formation energy", "method": {"name": "r²SCAN+rVV10", "program": "dft"}, "notes": ["A learned potential took the relaxation's first steps, and DFT finished it. No distortion of lower symmetry was looked for, except any that an order of spins or orbitals brings, so the crystal may be unstable against one.", "The hull is built from a list of measured and predicted phases of these elements, in the same method. Most of those were relaxed by a learned potential and then loosely by DFT, which in a few left the potential's cell as it was.", "In our tests the cohesive energies of 22 transition metals missed by 0.4 eV per atom on average, and a compound carries its elements' errors in proportion.", "A label such as Cl1 counts that element's sites, in the structure's order.", "The formation energy is relative to bcc Rb, fcc Ag, fcc Ca and Cl₂ molecules.", "Our list of phases has no other structure of this formula, so none was compared.", "r²SCAN+rVV10 puts Cu's and Ag's filled d levels too high, so such a compound's gap is typically 1 to 2 eV too narrow, and can close."], "values": {"formation_energy_eV_per_atom": -2.012, "energy_above_hull_meV_per_atom": 70, "cohesive_energy_eV_per_atom": 3.65, "band_gap_eV": 3.9, "gap_is_direct": false, "least_direct_gap_eV": 3.97, "density_g_per_cm3": 3.23, "volume_Å3_per_atom": 27.59, "magnetic_order": "none", "dimensions_of_bonding": 3, "is_polar": false, "nearest_neighbours_Å": {"Ag–Cl": 2.5, "Ca–Cl": 2.69, "Rb–Cl": 3.12}, "neighbours": {"Rb": "9 Cl (8 at 3.12 to 3.59 and 1 at 4.03 Å) and 1 Ag at 3.49 Å", "Ag": "4 Cl (1 at 2.50, 1 at 2.53 and 2 at 2.62 Å) [AgCl₄, with angles of 85, 105, 109 and 123°]", "Ca": "6 Cl at 2.69 to 2.82 Å [CaCl₆ trigonal prism]", "Cl1": "1 Ag at 2.53 Å, 1 Ca at 2.69 Å and 1 Rb at 3.12 Å", "Cl2": "1 Ag at 2.50 Å, 1 Ca at 2.82 Å and 4 Rb (1 at 3.54, 2 at 3.59 and 1 at 4.03 Å)", "Cl3": "1 Ag at 2.62 Å, 2 Ca at 2.76 and 2.81 Å and 2 Rb at 3.36 and 3.38 Å"}, "shortest_distances_of_other_pairs_Å": {"Ag–Ca": 3.42}, "lowest_mixture_of_other_formulas": [{"formula": "RbCaCl3", "space_group": "Pnma", "share_of_atoms": 0.714, "formation_energy_eV_per_atom": -2.646, "structure_is_from": "Alexandria"}, {"formula": "AgCl", "space_group": "Fm-3m", "share_of_atoms": 0.286, "formation_energy_eV_per_atom": -0.673, "structure_is_from": "the Materials Project"}], "energy_above_that_mixture_meV_per_atom": 70}, "structure": {"cell": {"a": 6.835, "b": 6.89, "c": 8.274, "beta": 97.53}, "sites": [["Rb", "2e", 0.1854, 0.25, 0.0551], ["Ag", "2e", 0.3687, 0.25, 0.6803], ["Ca", "2e", 0.8219, 0.25, 0.5481], ["Cl", "2e", 0.4514, 0.25, 0.3914], ["Cl", "2e", 0.694, 0.25, 0.8584], ["Cl", "4f", 0.0917, 0.5068, 0.7052]], "relaxed_in": "r²SCAN+rVV10", "before_relaxation": {"source": "a calculated one from the Alexandria database", "space_group": "P2_1/m", "cell": {"a": 7.09, "b": 7.213, "c": 8.448, "beta": 100.01}, "sites": [["Rb", "2e", 0.1724, 0.25, 0.0662], ["Ag", "2e", 0.3734, 0.25, 0.678], ["Ca", "2e", 0.8329, 0.25, 0.5423], ["Cl", "2e", 0.4631, 0.25, 0.3963], ["Cl", "2e", 0.7114, 0.25, 0.8406], ["Cl", "4f", 0.1031, 0.5011, 0.7029]]}}, "notes_on_the_results": {"notes": ["Through its 4 Cl, Ag shares edges with 2 Ca, and corners with 2 Ca. Through its 6 Cl, Ca shares edges with 2 Ag and 2 Ca, and corners with 2 Ag. That count leaves out Rb.", "No moments survive from a start with parallel spins.", "The band gap is indirect, from the zone-boundary point k = (0.5, 0, −0.5) to Γ. The least direct gap lies at Γ. Here k is in the reciprocal axes of the conventional cell."], "on_the_method": {"known_error": "On compounds with a large volume per atom in our tests, it missed measured formation enthalpies by 0.06 eV per atom and volumes by 1.7% on average. Its competing phases and elements may have used any of our builds. Put on one zero, their energies agreed within 0.13 meV per atom in nine of ten, but about one magnetic run in fifty ended in another state."}}, "run_times": {"relaxation_and_ground_state": ["The learned potential PET-MAD, first guess at the structure, which DFT may not use (14 atoms): 13 s on 4 vCPUs (AMD EPYC).", "r²SCAN+rVV10 single point (14 atoms, 24 k-points, spin-polarised): 25 s on 4 vCPUs (Intel Xeon).", "r²SCAN+rVV10 single point (14 atoms, 120 k-points): 7 s on 16 vCPUs (AMD EPYC).", "r²SCAN+rVV10 relaxation (14 atoms, 24 k-points, 6 steps): 11 s on 16 vCPUs (Intel Xeon).", "r²SCAN+rVV10 single point with band energies, 2 runs (14 atoms, 30 k-points): 6 s (bands at 36 k-points) and 17 s (bands at 85 k-points) on 16 vCPUs (Intel Xeon).", "Together these used 13 vCPU-minutes."]}}